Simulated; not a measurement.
{"formula": "AgCuHgSnS4", "space_group": "I-4", "property": "Seebeck coefficient against doping and temperature", "of": {"carriers": "electrons"}, "method": {"name": "Boltzmann equation at a constant relaxation time, on r²SCAN's bands with spin–orbit coupling", "program": "The DFT code and BoltzTraP2 26.3.1", "known_error": "In our tests on six undoped semimetals at 300 K, it had the wrong sign in four, and missed the measured coefficients by 9 to 177 μV/K. In later tests with the DFT code on ScAs and WSi₂, whose bands overlap by over 1 eV, it had the right signs, and missed their small coefficients by up to 7 μV/K. In our tests on 18 doped crystals with gaps under 1 eV in r²SCAN, it missed 76 measured coefficients by 24 μV/K in the median, and nine in ten by under 100."}, "notes": ["BoltzTraP2 interpolated the bands from 196 k-points that symmetry leaves distinct, and misses further points near the edges by about 2 meV.", "The undoped values hang on the gap, and the coefficient above all on the assumption that electrons and holes have the same relaxation time.", "Each mass is that of one parabolic band with as many electrons and the same conductivity or Seebeck coefficient. Those are of the electrons alone, and count the undoped crystal's own among them.", "The values without an axis are for grains of all orientations side by side.", "While one sign of carrier conducts, the coefficient depends on how the relaxation time changes with energy, and not on its length. The second set of values has scattering in proportion to the density of states, which in doped crystals missed measurements by more, nearly always falling short, and sometimes had the wrong sign.", "Doping only moves the Fermi level in the static crystal's bands, which is crude at 10²¹ per cm³. Phonon drag and polarons are left out, and whether the crystal can be so doped or so heated isn't calculated.", "The remaining notes are on the crystal's structure and ground state.", "r²SCAN puts Cu's and Ag's filled d levels too high, so such a compound's gap is typically 0.6 to 1.1 eV too narrow, and can close."], "caution": "Some of these results are doubtful; see the notes after them.", "values": {"net_doping_per_cm3": [1e+18, 1e+19, 1e+20, 1e+21], "seebeck_coefficient_microvolt_per_K": {"300 K": [-85, -59, null, null], "600 K": [-66, -90, null, null], "900 K": [-56, -74, -84, null]}, "seebeck_coefficient_with_scattering_by_density_of_states_microvolt_per_K": {"300 K": [-14, -4, null, null], "600 K": [-22, -13, null, null], "900 K": [-23, -19, 3, null]}, "seebeck_coefficient_by_axis_microvolt_per_K": {"a": {"300 K": [-82, -59, null, null], "600 K": [-63, -89, null, null], "900 K": [-52, -72, -85, null]}, "c": {"300 K": [-90, -60, null, null], "600 K": [-71, -92, null, null], "900 K": [-62, -78, -81, null]}}, "conductivity_over_relaxation_time_1e18_per_ohm_m_s": {"300 K": [0.57, 2.1, null, null], "600 K": [1.6, 2.3, null, null], "900 K": [3.2, 3.5, 9.6, null]}, "conductivity_over_relaxation_time_by_axis_1e18_per_ohm_m_s": {"a": {"300 K": [0.58, 2.0, null, null], "600 K": [1.6, 2.2, null, null], "900 K": [3.2, 3.5, 9.5, null]}, "c": {"300 K": [0.56, 2.1, null, null], "600 K": [1.6, 2.3, null, null], "900 K": [3.3, 3.6, 9.8, null]}}, "undoped_seebeck_coefficient_microvolt_per_K": {"300 K": -73, "600 K": -60, "900 K": -53}, "undoped_seebeck_coefficient_with_scattering_by_density_of_states_microvolt_per_K": {"300 K": -25, "600 K": -23, "900 K": -24}, "undoped_seebeck_coefficient_by_axis_microvolt_per_K": {"a": {"300 K": -71, "600 K": -57, "900 K": -50}, "c": {"300 K": -77, "600 K": -65, "900 K": -59}}, "undoped_conductivity_over_relaxation_time_1e18_per_ohm_m_s": {"300 K": 0.46, "600 K": 1.5, "900 K": 3.2}, "undoped_conductivity_over_relaxation_time_by_axis_1e18_per_ohm_m_s": {"a": {"300 K": 0.47, "600 K": 1.5, "900 K": 3.1}, "c": {"300 K": 0.45, "600 K": 1.6, "900 K": 3.2}}, "undoped_carriers_of_each_sign_per_cm3": {"300 K": 1.1e+18, "600 K": 6.5e+18, "900 K": 1.8e+19}, "fermi_level_above_the_conduction_band_bottom_eV": {"300 K": [0.1, 0.22, null, null], "600 K": [0.16, 0.21, null, null], "900 K": [0.23, 0.25, 0.49, null]}, "conductivity_mass_in_electron_masses": {"300 K": [0.081, 0.14, null, null], "600 K": [0.14, 0.16, null, null], "900 K": [0.19, 0.2, 0.3, null]}, "seebeck_mass_in_electron_masses": {"300 K": [0.052, 0.094, null, null], "600 K": [0.091, 0.1, null, null], "900 K": [0.13, 0.13, 0.22, null]}, "highest_power_factor_over_relaxation_time_1e10_W_per_m_K2_s": {"300 K": 0.73, "600 K": 2.8, "900 K": 6.8}, "doping_at_that_power_factor_per_cm3": {"300 K": 1e+19, "600 K": 9e+19, "900 K": 1e+20}, "seebeck_coefficient_at_that_power_factor_microvolt_per_K": {"300 K": -57, "600 K": -55, "900 K": -83}, "gap_of_these_bands_eV": 0.01}, "structure": {"cell": {"a": 5.737, "c": 11.142}, "sites": [["Ag", "2a", 0, 0, 0], ["Cu", "2b", 0, 0, 0.5], ["Hg", "2c", 0, 0.5, 0.25], ["Sn", "2d", 0, 0.5, 0.75], ["S", "8g", 0.2199, 0.2426, 0.6176]], "relaxed_in": "r²SCAN", "starting_structure": "a calculated one from the Open Quantum Materials Database"}, "ground_state": {"method": "r²SCAN", "program": "dft", "energy_above_hull_meV_per_atom": 2, "magnetic_order": "none"}, "notes_on_the_results": {"notes": ["The undoped crystal's own electrons and holes change the coefficient by 10 μV/K or more up to 10¹⁸ per cm³ at 300 K, up to 10¹⁹ at 600 K and up to 10¹⁹ at 900 K, and the second set's often at heavier doping and lower temperature too. Those values hang on the gap, and on giving electrons and holes the same relaxation time. r²SCAN usually makes a gap too narrow. HSE06 gives these bands a gap of 0.72 eV.", "The bands have a gap of 0.01 eV, against a gap or overlap of under 0.05 eV without spin–orbit coupling. A narrow gap or an overlap can change much with the method, and these results with it.", "Within 0.3 eV of their bottom, the conduction bands have minima at Γ (one valley).", "If the real crystal has a gap, even HSE06 may leave it too narrow or closed, since the structure was relaxed without one, which can move the bonds that set it.", "A null Seebeck coefficient at one doping is where the Fermi level would lie over 0.5 eV beyond the gap, which wasn't calculated.", "The highest power factor is sought among the dopings of 10¹⁷ to 10²¹ per cm³ that give the coefficient the carriers' own sign, and leave the Fermi level within 0.5 eV of the gap. At 600 and 900 K it is still rising at one of those limits. At 300, 600 and 900 K its coefficient is under 100 μV/K in size, so the carriers' own conduction of heat would leave a poor thermoelectric."]}, "run_times": {"this_property": ["r²SCAN+SOC single point with band energies, 4 runs (8 atoms, 300 k-points): from 15 s (bands at 34 k-points) to 40 s (bands at 99 k-points) on 16 vCPUs (AMD EPYC), summing to 1.8 min.", "BoltzTraP2, band interpolation and Boltzmann transport (8 atoms, 10 bands, 196 irreducible k-points): 11 s on 4 vCPUs (AMD EPYC).", "BoltzTraP2, band interpolation and search for valleys (8 atoms, 10 bands, 196 irreducible k-points): 14 s on 4 vCPUs (AMD EPYC).", "Together these used 31 vCPU-minutes."]}}